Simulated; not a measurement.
{"formula": "CsMgPO4·6H2O", "space_group": "F-43m", "property": "second-order optical susceptibility", "method": {"name": "r²SCAN perturbation theory to third order, for the electrons at low frequency with the ions held", "program": "The DFT code, with our own scripts for the figures over directions", "known_error": "In our tests on 17 crystals with gaps over 1.5 eV in r²SCAN, a main entry was typically 15% from the one measured with infrared light and at worst 3 times it, in NaNO₂, and small entries were far rougher."}, "notes": ["The response has local fields but no excitons, and keeps r²SCAN's own gap, which is about 5.3 eV on its k-mesh, though a mesh can miss the band edges.", "d is half of χ⁽²⁾, in Voigt's notation with x, y and z along a, b and c. Symmetry, and Kleinman's at low frequency, gives the entries that aren't listed, and all change sign in the inverted crystal.", "A powder's d is Kurtz and Perry's root mean square over orientations, which ignores phase matching. The largest d is a size, without its sign.", "Miller's ratio is the powder's d over the cube of the mean linear susceptibility.", "The groups that contain hydrogen are held in one orientation here. In a real crystal such groups often turn or are disordered, which can average their share of the effect away.", "A direction in square brackets is a lattice vector's.", "The remaining notes are on the crystal's structure and ground state.", "The gap in r²SCAN is typically 20 to 30% too narrow, by our tests."], "caution": "Some of these results are doubtful; see the notes after them.", "structure": {"cell": {"a": 10.019}, "sites": [["Cs", "4a", 0, 0, 0], ["Mg", "4c", 0.25, 0.25, 0.25], ["H", "48h", 0.1922, 0.1922, 0.5117], ["P", "4b", 0.5, 0.5, 0.5], ["O", "16e", 0.5891, 0.5891, 0.5891], ["O", "24g", 0.0439, 0.25, 0.25]], "relaxed_in": "r²SCAN", "starting_structure": "a measured one from the Crystallography Open Database"}, "values": {"powder_d_pm_per_V": 0.83, "largest_d_with_pump_and_harmonic_polarised_alike_pm_per_V": 1.14, "light_polarised_for_that_d": "along [111]", "d_pm_per_V": {"d14": 0.99}, "refractive_index": 1.5, "miller_ratio_pm_per_V": 0.426}, "ground_state": {"method": "r²SCAN", "program": "dft", "energy_above_hull_meV_per_atom": 0, "magnetic_order": "none"}, "notes_on_the_results": {"notes": ["A vibration at Γ is imaginary, at 45i cm⁻¹, so in r²SCAN the crystal would distort, unless zero-point motion or heat holds it. The values are for the structure as it stands."]}, "run_times": {"this_property": ["r²SCAN DFPT Raman tensors and χ⁽²⁾ with their ground state (25 atoms, 3×3×3 k-mesh, further k-points of its own for the field's response): 19 s on 16 vCPUs (AMD EPYC)."]}}